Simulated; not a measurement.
{"formula": "Sc4O4S3", "space_group": "Amm2", "property": "surface energy and band edges", "of": {"face": "(1 0 0)", "terminations": ["S, with ScO at 1.06 Å beneath it as cut", "ScO, with ScOS at 1.89 Å beneath it as cut"]}, "method": {"name": "r²SCAN on a slab", "program": "dft"}, "notes": ["The cut breaks 10.1 Sc–O (2.11 to 2.17 Å) and 10.1 Sc–S (2.76 Å) bonds per nm², for the two new faces together.", "The slab's two sides differ, so its energy and stress are their means, and any pair of numbers is in the order of the terminations.", "The slab is bare and stoichiometric. A learned potential (PET-OMat) chose its cut.", "The remaining notes are on the crystal's structure and ground state.", "The gap in r²SCAN is typically 20 to 30% too narrow, by our tests."], "caution": "Some of these results are doubtful; see the notes after them.", "values": {"mean_surface_energy_J_per_m2": null, "ionisation_energy_eV": null, "electron_affinity_eV": null}, "structure": {"cell": {"a": 7.825, "b": 3.513, "c": 11.323}, "sites": [["Sc", "2a", 0, 0, 0], ["Sc", "2b", 0.5, 0, 0.0134], ["Sc", "4c", 0.2381, 0, 0.677], ["O", "2a", 0, 0, 0.5928], ["O", "2b", 0.5, 0, 0.6139], ["O", "4c", 0.2459, 0, 0.0767], ["S", "2a", 0, 0, 0.3191], ["S", "4c", 0.3642, 0, 0.3436]], "relaxed_in": "r²SCAN", "starting_structure": "a calculated one from the Alexandria database", "slab": {"atoms": 33, "thickness_A": 23.5, "surface_cell": {"a": 3.51, "b": 5.93, "gamma": 72.8}}}, "ground_state": {"method": "r²SCAN", "program": "dft", "energy_above_hull_meV_per_atom": 52, "magnetic_order": "none"}, "notes_on_the_results": {"notes": ["As cut, the slab has an electric field inside, from a polar cut or from charge that passes between its sides, and it wasn't relaxed. Another termination of this face needn't have one. Such a field tilts a slab's levels, and makes its energy depend on its thickness. So its figures are unreliable, and none is given as a value."], "on_the_method": {"known_error": "None applies, since it gives no value."}}, "run_times": {"this_property": ["The learned potential PET-OMat, first guess at the structure, which DFT may not use (11 atoms): 7 s on 4 vCPUs (Intel Xeon).", "The learned potential PET-OMat, screening and relaxations of candidate slabs, 4 runs (at most 128 atoms): from 1.8 min (1 face) to 6.1 min (13 faces) on 16 vCPUs, summing to 12 min.", "r²SCAN single point, 22 runs: from 9 s (22 atoms, 96 k-points) to 9.2 min (110 atoms, 48 k-points, cell with vacuum) on 16 vCPUs, summing to 40 min.", "r²SCAN single point, 11 runs: from 12 s (11 atoms, 144 k-points) to 1.7 min (44 atoms, 12 k-points, cell with vacuum) on 4 vCPUs (Intel Xeon), summing to 6.5 min.", "r²SCAN relaxation in a fixed cell, 7 runs (cell with vacuum): from 24 s (44 atoms, 10 k-points, 7 steps) to 4.0 min (110 atoms, 12 k-points, 8 steps) on 16 vCPUs, summing to 11 min.", "r²SCAN single point with band energies, 2 runs (66 atoms, 12 k-points, bands at 23 k-points, cell with vacuum): 49 to 53 s each on 16 vCPUs (AMD EPYC).", "r²SCAN single point with band energies, 2 runs (11 atoms, bands at 1 k-point): 8 s (81 k-points) and 8 s (48 k-points) on 4 vCPUs (Intel Xeon).", "HSE06 single point with band energies (11 atoms, 81 k-points, bands at 7 k-points): 17 s on 16 vCPUs (AMD EPYC).", "HSE06 single point, 3 runs (cell with vacuum): from 65 s (44 atoms, 8 k-points) to 3.7 min (66 atoms, 9 k-points) on 16 vCPUs, summing to 6.0 min.", "Together these used 19 vCPU-hours.", "These runs were for 8 cuts of its faces together."]}}